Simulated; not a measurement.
{"what": "The passage of one Al atom through monolayer 1T-PtS₂ with no defect.", "series": ["Metals through monolayer 1T-PtS₂ with no defect (the metal changes)", "Al through openings in monolayer 1T-PtS₂ (the opening changes)", "Al through sheets with no defect (the sheet changes)"], "method": "Plane-wave PAW DFT in our DFT code, with a smooth cutoff about 570 eV, Gaussian smearing of 0.01 eV, a dipole correction and a search for lower electronic states at each minimum and top. Structures, and every value that names no other method, are from r²SCAN+rVV10 on Γ alone, at its own lattice constant. The values of HSE06+rVV10, rev-vdW-DF2, RPBE are single points at those structures, and not their own minima or saddles. HSE06's rVV10 has our DFT code's own fitted damping. RPBE has no dispersion. Each value under energies includes the change that r²SCAN+rVV10 gave on a Γ-centred 3×3 k-mesh. The periodic cell is neutral, with one guest, and the sheet free-standing, with no substrate, metal film or field. Energies are static, with no zero-point or thermal terms, and with collinear spin and no spin–orbit coupling.", "search": "The learned potential PET-MAD-S 1.6 proposed the structures: it dropped the atom on up to ten spots of each face (or of one, where they're alike) and put it at 16 random places in the sheet, all within 2.4 Å of the cell's middle, and relaxed 11 ways through, of which 3 had their minima relaxed in DFT. The minima and tops given here were then relaxed in r²SCAN+rVV10, with every atom free and the cell fixed, the tops by a climbing elastic band. The atom was also dropped on any of the usual sites that those lacked in r²SCAN+rVV10 itself. The path is the lowest over all those hops, which may be joined through copies by symmetry. Hops that looked far lower than the highest weren't climbed. No search was made for a path on which one of the sheet's atoms goes on in the guest's place, so a lower route may exist.", "lab_check": "The barriers are unchecked, as we found no measured one for a metal's passage through a known opening. Against related measurements, mostly on supported sheets or bulk crystals, r²SCAN+rVV10 missed two of our marks. Taking a top under the free atom's energy plus 0.3 eV as passable, it gave 4 of 5 reported outcomes (3 of them inferred with DFT's help), but not the only one that was blocked, Au at bilayer silica. For K on graphene it gave a binding 46% (0.46 eV) stronger, and a height just over 7% lower, than those on graphite, against marks of 25% and 7%. It met our marks on 6 bond lengths in graphene's holes (1.2% off on average; 4 are EXAFS fits of N-doped carbon powders) and on adatoms' sites and magnetism (5 of 6 right, but not Co's site).", "known_errors": "The search can miss a lower path or minimum. A second one, with other random starts and twice the effort, moved 5 of 58 random cases' barriers by over 0.1 eV: one down by 0.4 eV (53%), and four up by 8 to 14%. Another learned potential led DFT to a barrier over 0.1 eV lower in 2 of 27 (by 4 to 5%), and to such a deeper minimum in 1 of 28 (by 7% of its binding). Cells about twice as large moved 10 barriers by 0.05 eV on average (1.5% of their mean, but 45% of the smallest), and their binding energies by up to 7%, though the cases that depend most on the k-mesh weren't among them. In 4 cases VASP, on the same structures, differed by up to 0.02 eV in the barrier (at most 8%) and up to 0.13 eV in the binding energy (29% of that one).", "definitions": "A minimum counts if the guest has pulled none of the sheet's atoms from its place, or else only where no other was found. A landing is the lowest such one that an atom dropped from that side relaxed into, which can lie within the sheet, or at which the proposed paths stopped at over 1.8 Å from the middle on that side, if the way from there has the same top. A barrier is the path's top over that landing, so it leaves out the energy to get away again afterwards. The binding energy is the free atom's and the empty sheet's, less that of the deepest minimum that counts, which needn't lie on the path. A height is over the sheet's middle plane, as that lies about the atom. The solid metal is fcc Al.", "empty_sheet": {"cell": "Pt16S32", "unstrained_lattice_constant_A": 3.524, "faces_are_alike": true, "widest_straight_channel_radius_to_the_nuclei_A": 1.16, "cell_moment_muB": {"r²SCAN+rVV10": 0.0, "HSE06+rVV10": 0.0, "rev-vdW-DF2": 0.0, "RPBE": 0.0}, "highest_filled_and_lowest_empty_level_from_the_upper_vacuum_eV": {"r²SCAN+rVV10": [-6.82, -4.58], "HSE06+rVV10": [-7.11, -4.36]}}, "free_atom_moment_muB": {"r²SCAN+rVV10": 1.0, "HSE06+rVV10": 1.0, "rev-vdW-DF2": 1.0, "RPBE": 1.0}, "outcome": "A trap lies on the path, out of which the atom has to climb about 2.7 eV in r²SCAN+rVV10, more than the barrier from above. In its deepest minimum the guest has taken the site of one Pt, which it has pushed 1.5 Å away. That minimum still counts, as that atom keeps at least half of its bonds.", "energies": {"barrier_from_above_eV": {"r²SCAN+rVV10": 0.09, "HSE06+rVV10": 0.08, "rev-vdW-DF2": 0.04, "RPBE": 0.09}, "binding_energy_eV": {"r²SCAN+rVV10": 4.61, "HSE06+rVV10": 4.46, "rev-vdW-DF2": 4.19, "RPBE": 3.88}, "top_over_the_free_atom_eV": {"r²SCAN+rVV10": -1.75, "HSE06+rVV10": -1.59, "rev-vdW-DF2": -1.69, "RPBE": -1.19}, "top_over_the_deepest_minimum_eV": {"r²SCAN+rVV10": 2.86, "HSE06+rVV10": 2.87, "rev-vdW-DF2": 2.5, "RPBE": 2.68}, "deepest_minimum_over_the_solid_metal_eV": {"r²SCAN+rVV10": -0.87}, "top_over_the_solid_metal_eV": {"r²SCAN+rVV10": 1.99}}, "agreement": {"barrier_from_above": "The 4 functionals span 0.05 eV, and agree on the sign.", "binding_energy": "The 4 functionals span 0.73 eV (16% of r²SCAN+rVV10's value), and agree on the sign.", "top_over_the_free_atom": "The 4 functionals span 0.56 eV (32% of r²SCAN+rVV10's value), and agree on the sign."}, "landing_from_above": {"height_A": 2.73, "nearest_neighbours_A": {"S": [2.44, 2.44, 2.44]}, "guest_hirshfeld_moment_muB": 0.56, "guest_bader_charge_e": 1.32, "largest_move_of_a_sheet_atom_A": 0.1, "cell_moment_muB": {"r²SCAN+rVV10": 1.0, "HSE06+rVV10": 1.0, "rev-vdW-DF2": 1.0, "RPBE": 1.0}, "highest_filled_and_lowest_empty_level_from_the_upper_vacuum_eV": {"r²SCAN+rVV10": [-4.92, -4.46], "HSE06+rVV10": [-5.01, -4.3]}}, "deepest_minimum": {"height_A": 0.8, "nearest_neighbours_A": {"S": [2.26, 2.27, 2.27], "Pt": [2.36]}, "guest_hirshfeld_moment_muB": 0.01, "guest_bader_charge_e": 2.33, "sheet_bonds_opened": ["Pt–S from 2.39 to 3.74 Å", "Pt–S from 2.39 to 3.56 Å", "Pt–S from 2.39 to 3.74 Å"], "largest_move_of_a_sheet_atom_A": 1.54, "cell_moment_muB": {"r²SCAN+rVV10": 1.0, "HSE06+rVV10": 1.0, "rev-vdW-DF2": 1.0, "RPBE": 1.0}, "highest_filled_and_lowest_empty_level_from_the_upper_vacuum_eV": {"r²SCAN+rVV10": [-5.88, -5.28], "HSE06+rVV10": [-6.21, -5.03]}}, "top_of_the_path": {"height_A": 2.52, "nearest_neighbours_A": {"S": [2.34, 2.42, 2.43]}, "guest_hirshfeld_moment_muB": 0.27, "guest_bader_charge_e": 1.45, "largest_move_of_a_sheet_atom_A": 0.17, "cell_moment_muB": {"r²SCAN+rVV10": 1.0, "HSE06+rVV10": 1.0, "rev-vdW-DF2": 1.0, "RPBE": 1.0}, "highest_filled_and_lowest_empty_level_from_the_upper_vacuum_eV": {"r²SCAN+rVV10": [-4.68, -4.49], "HSE06+rVV10": [-4.8, -4.24]}, "energy_of_bending_the_sheet_alone_eV": 0.35}, "path": {"about": "From above to below, in r²SCAN+rVV10, without the finer mesh. Energies count from the landing from above, and the images' include the smearing's entropy.", "steps": [{"minimum_eV": 0.0, "height_A": 2.73, "nearest_neighbours_A": {"S": [2.44, 2.44, 2.44]}}, {"hop": "climbed", "top_eV": 0.11, "images_height_A": [2.73, 2.52, 2.01, 1.75, 1.32, 1.11, 1.09, 0.8], "images_eV": [0.0, 0.11, -0.08, -0.13, -0.34, -0.57, -1.65, -2.54], "images_cell_moment_muB": [1.0, 1.0, 1.0, 1.0, 1.0, 1.0, 1.0, 1.0]}, {"minimum_eV": -2.54, "height_A": 0.8, "nearest_neighbours_A": {"S": [2.26, 2.27, 2.27], "Pt": [2.36]}}, {"hop": "climbed", "top_eV": -0.2, "images_height_A": [0.8, 0.66, 0.51, 0.3, -0.06, -0.44, -0.67, -0.61, -0.8], "images_eV": [-2.54, -1.46, -0.45, -0.2, -0.68, -0.71, -1.02, -1.64, -2.54], "images_cell_moment_muB": [1.0, 1.0, 1.0, 1.0, 1.0, 1.0, 1.0, 1.0, 1.0]}, {"minimum_eV": -2.54, "height_A": -0.8, "nearest_neighbours_A": {"S": [2.26, 2.27, 2.27], "Pt": [2.36]}}, {"hop": "a copy of another by symmetry", "top_eV": 0.11, "images_height_A": [-0.8, -1.09, -1.11, -1.32, -1.75, -2.01, -2.52, -2.73], "images_eV": [-2.54, -1.65, -0.57, -0.34, -0.13, -0.08, 0.11, 0.0], "images_cell_moment_muB": [1.0, 1.0, 1.0, 1.0, 1.0, 1.0, 1.0, 1.0]}, {"minimum_eV": 0.0, "height_A": -2.73, "nearest_neighbours_A": {"S": [2.44, 2.44, 2.44]}}], "higher_paths_tops_eV": [0.8]}, "structures": {"about": "Cartesian positions in Å, from r²SCAN+rVV10, of the guest and of 24 of the sheet's atoms about its way.", "cell": [[14.094, 0.0, 0.0], [-7.047, 12.206, 0.0], [0.0, 0.0, 16.0]], "empty": ["Pt -0.88 1.53 0.00", "S 0.88 0.51 1.25", "S -0.88 -0.51 -1.25", "S -0.88 3.56 1.25", "S -2.64 2.54 -1.25", "Pt 2.64 -4.58 0.00", "Pt 0.88 -1.53 0.00", "S 2.64 -2.54 1.25", "S 0.88 -3.56 -1.25", "Pt 2.64 1.53 0.00", "S 4.40 0.51 1.25", "S 2.64 -0.51 -1.25", "Pt 0.88 4.58 0.00", "S 2.64 3.56 1.25", "S 0.88 2.54 -1.25", "Pt 4.40 -1.53 0.00", "S -4.40 -2.54 1.25", "Pt -4.40 1.53 0.00", "S -2.64 0.51 1.25", "S -4.40 -0.51 -1.25", "Pt -0.88 -4.58 0.00", "Pt -2.64 -1.53 0.00", "S -0.88 -2.54 1.25", "S -2.64 -3.56 -1.25"], "landing_from_above": ["Al -0.88 -0.51 2.77", "Pt -0.88 1.53 0.03", "S 0.83 0.48 1.34", "S -0.88 -0.51 -1.23", "S -0.88 3.58 1.26", "S -2.62 2.53 -1.24", "Pt 2.64 -4.58 0.00", "Pt 0.89 -1.53 0.03", "S 2.66 -2.55 1.26", "S 0.88 -3.54 -1.24", "Pt 2.67 1.54 -0.04", "S 4.41 0.52 1.23", "S 2.62 -0.52 -1.24", "Pt 0.88 4.58 0.00", "S 2.65 3.55 1.23", "S 0.86 2.53 -1.24", "Pt 4.40 -1.52 0.00", "S -4.42 -2.55 1.26", "Pt -4.43 1.54 -0.04", "S -2.60 0.48 1.34", "S -4.38 -0.52 -1.24", "Pt -0.88 -4.60 -0.04", "Pt -2.65 -1.53 0.03", "S -0.88 -2.49 1.34", "S -2.64 -3.54 -1.24"], "deepest_minimum": ["Al 0.89 -1.53 0.82", "Pt -0.87 1.51 0.03", "S 0.90 0.66 1.43", "S -0.97 -0.46 -1.36", "S -0.90 3.56 1.29", "S -2.61 2.53 -1.22", "Pt 2.61 -4.58 0.01", "Pt 1.04 -1.62 -1.53", "S 2.78 -2.62 1.42", "S 0.78 -3.88 -1.44", "Pt 2.66 1.56 0.06", "S 4.42 0.52 1.28", "S 2.87 -0.27 -1.44", "Pt 0.87 4.59 0.06", "S 2.61 3.58 1.34", "S 0.89 2.55 -1.19", "Pt 4.39 -1.49 0.01", "S -4.41 -2.53 1.29", "Pt -4.39 1.52 0.01", "S -2.63 0.50 1.26", "S -4.37 -0.53 -1.22", "Pt -0.90 -4.61 0.06", "Pt -2.62 -1.53 0.03", "S -1.00 -2.63 1.44", "S -2.65 -3.58 -1.19"], "top_of_the_path": ["Al -0.89 -0.57 2.59", "Pt -0.88 1.53 0.05", "S 0.89 0.49 1.33", "S -0.90 -0.53 -1.19", "S -0.88 3.58 1.27", "S -2.60 2.53 -1.24", "Pt 2.65 -4.58 -0.01", "Pt 0.89 -1.55 0.03", "S 2.67 -2.56 1.25", "S 0.89 -3.53 -1.24", "Pt 2.68 1.56 -0.04", "S 4.42 0.53 1.22", "S 2.68 -0.47 -1.28", "Pt 0.88 4.58 0.00", "S 2.65 3.57 1.23", "S 0.86 2.53 -1.23", "Pt 4.40 -1.52 -0.01", "S -4.44 -2.57 1.29", "Pt -4.42 1.54 -0.04", "S -2.66 0.52 1.35", "S -4.37 -0.53 -1.24", "Pt -0.88 -4.59 -0.03", "Pt -2.68 -1.53 0.07", "S -0.95 -2.59 1.40", "S -2.66 -3.52 -1.22"]}, "run_times": ["relaxation with r²SCAN+rVV10 in our DFT code (3 atoms): 8 s on 8 vCPUs (AMD EPYC).", "starting structures, relaxed by the learned potential PET-MAD-S 1.6 (48 atoms): 29 s on 4 vCPUs (AMD EPYC).", "r²SCAN+rVV10 relaxations in our DFT code, with searches for lower electronic states, 10 runs (48 to 49 atoms): 41 to 299 s each on 16 vCPUs (AMD EPYC, Intel Xeon).", "a search for resting places and paths, by the learned potential PET-MAD-S 1.6 (49 atoms): 576 s on 8 vCPUs (AMD EPYC).", "r²SCAN+rVV10 climbing elastic band in our DFT code, with a search for lower electronic states at its top, 5 runs (49 atoms): 897 to 1,231 s each on 16 vCPUs (AMD EPYC, Intel Xeon).", "single points in our DFT code, with searches for lower electronic states, by r²SCAN+rVV10, rev-vdW-DF2, RPBE, 5 runs (1 to 49 atoms): 194 to 850 s each on 16 vCPUs (AMD EPYC).", "HSE06+rVV10 single point in our DFT code, started from r²SCAN+rVV10's, with searches for lower electronic states, 4 runs (1 to 49 atoms): 20 to 26 s each on one H200.", "single points in our DFT code, with searches for lower electronic states, by r²SCAN+rVV10 (48 atoms): 73 s on 16 vCPUs (AMD EPYC).", "HSE06+rVV10 single point in our DFT code, started from r²SCAN+rVV10's, with searches for lower electronic states (48 atoms): 26 s on one H100.", "r²SCAN+rVV10 relaxation of the solid metal in our DFT code (1 atoms): 15 s on 8 vCPUs (AMD EPYC)."]}